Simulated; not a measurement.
{"material": "amorphous B₇₄Si₁₇O₉ at 2.063 g/cm³", "nominal_atomic_percent": {"B": 74.0, "O": 9.0, "Si": 17.0}, "how_its_cells_were_made": "Learned potentials (NEPs) cooled 6 melts of about 100 atoms (starting temperature 2200 to 2700 K) at 21 to 340 K/ps, at the stated density. Of several coolings of each, the amorphous one of lowest energy was annealed by the learned potential PET-MAD. The amorphous ones were 3 from NEP89 and 3 from the NEP fitted to PBEsol. VASP, in r²SCAN+rVV10 without spin, then relaxed each glass's atoms at 0 K. Springs hindered gas molecules from forming while it was hot. The density is an input. So fast a quench leaves far more dangling bonds than a real film has, and the composition may really crystallise or unmix.", "cell": "Number 2 of 6. One cell's values scatter about the glass's.", "atoms_in_the_cell": {"B": 74, "O": 9, "Si": 17}, "structure": {"method": "A learned potential's quench, last relaxed in r²SCAN+rVV10 by our DFT code.", "cubic_cell_side_angstrom": 10.459, "positions_angstrom": {"B": [[3.85, 8.74, 4.03], [7.05, 2.67, 4.45], [5.3, 3.9, 0.06], [8.81, 9.93, 6.99], [5.11, 10.01, 3.89], [5.59, 5.44, 8.07], [10.06, 6.1, 7.66], [4.5, 2.92, 9.1], [1.81, 2.23, 8.27], [6.94, 5.77, 4.89], [1.98, 7.46, 6.03], [9.36, 1.2, 3.21], [6.95, 4.28, 4.03], [3.23, 6.35, 3.52], [0.96, 5.0, 5.14], [7.28, 5.07, 8.64], [5.94, 5.4, 9.79], [8.68, 6.09, 8.64], [3.13, 1.98, 9.41], [5.34, 7.08, 7.68], [8.36, 8.78, 5.56], [1.74, 3.61, 7.23], [0.24, 0.11, 9.53], [5.35, 7.02, 10.22], [2.97, 8.83, 5.51], [3.45, 4.52, 1.49], [0.51, 1.39, 0.36], [0.05, 0.12, 6.6], [8.39, 5.98, 5.67], [2.77, 0.67, 8.28], [2.38, 1.49, 0.54], [1.0, 0.6, 7.98], [9.87, 8.7, 4.46], [7.63, 0.03, 5.74], [9.83, 1.85, 1.71], [1.55, 10.36, 0.32], [2.25, 5.13, 6.42], [1.59, 2.72, 10.0], [0.26, 1.85, 9.08], [9.13, 3.46, 1.45], [1.97, 6.85, 9.83], [5.76, 10.41, 5.62], [3.65, 6.95, 9.91], [2.95, 5.36, 9.95], [0.57, 9.91, 5.06], [0.25, 7.4, 6.58], [1.95, 9.46, 4.13], [5.82, 7.79, 6.2], [2.21, 2.8, 1.55], [10.05, 8.92, 6.2], [4.5, 8.01, 8.85], [5.75, 1.35, 6.49], [3.39, 3.82, 6.64], [10.0, 5.77, 5.94], [8.27, 1.44, 4.69], [2.69, 8.18, 8.97], [5.84, 2.52, 7.77], [1.91, 9.8, 9.09], [7.13, 4.06, 10.16], [4.43, 4.7, 9.21], [3.13, 0.28, 9.99], [6.94, 4.27, 5.66], [8.94, 1.15, 6.4], [1.36, 9.2, 1.53], [2.01, 4.24, 0.44], [7.42, 3.27, 8.49], [7.35, 7.31, 5.63], [6.5, 4.11, 7.26], [0.58, 4.77, 6.91], [0.63, 6.75, 4.92], [2.3, 6.08, 4.92], [4.83, 8.93, 5.45], [4.73, 3.93, 7.62], [7.06, 5.64, 3.17]], "O": [[1.48, 2.9, 2.7], [8.14, 3.92, 0.66], [1.76, 9.37, 2.8], [10.42, 7.53, 3.92], [9.82, 4.52, 2.07], [3.23, 5.37, 2.55], [3.83, 7.56, 3.23], [7.01, 6.3, 2.07], [4.7, 3.97, 1.34]], "Si": [[3.59, 0.18, 6.48], [6.95, 0.07, 0.06], [6.27, 2.18, 9.78], [9.07, 2.33, 8.02], [6.78, 7.61, 1.04], [6.5, 9.56, 2.35], [5.31, 1.64, 4.34], [1.38, 3.16, 4.32], [8.85, 9.7, 9.12], [8.31, 9.94, 3.72], [10.41, 1.45, 4.93], [0.61, 5.29, 1.36], [4.86, 9.71, 9.75], [0.51, 7.47, 0.73], [1.56, 6.6, 7.9], [8.77, 7.53, 10.1], [3.3, 2.29, 5.31]]}}, "density": {"method": "It's an input.", "g_per_cm3": 2.06}, "pressure": {"method": "The static pressure at that density, in r²SCAN+rVV10 by our DFT code.", "known_error": "It was within 1.5 GPa of VASP's in 19 films. It depends on the quench, and isn't a prediction of a deposited film's stress.", "gpa": -5.3}, "thermal_conductivity": {"method": "Calculated by the harmonic theory of Allen and Feldman, in r²SCAN+rVV10 without spin, by our plane-wave PAW DFT code. That relaxed the cell's atoms again at its volume, to 0.003 eV/Å, and found its force constants by perturbation theory, at 500 eV and the k-point (¼, ¼, ¼). They were interpolated to 4×4×4 wavevectors. The long-ranged forces of the Born charges are left out in this cell, and the levels there are smeared by 0.05 eV. A mode's diffusivity sums its couplings to the others by the heat flux, and we gave that sum's delta function a Gaussian's standard deviation of 1.8 meV, which is four spacings of the lower half of the modes. The modes have Bose–Einstein statistics, and the structure is frozen at every temperature. Anharmonicity, the long free paths of sound waves, any electrons' heat and a film's interfaces are left out.", "known_error": "It failed its check, and can read far too low. For 17 films of silicon nitride, silicon and carbon at room temperature, it gave a median 0.7 of the measured value, and 0.4 to 1.0 for eight in ten. It told them apart no better than one constant does. Hydrogenated silicon came out at a third of the measured value, and a bulk diamond-like carbon at under a tenth. Three carbon films read 0.8 to 1.5 at room temperature, and 0.4 to 0.9 at 100 K.", "cautions": ["Some of these results are doubtful; see the notes after them."], "at_300_k_w_per_m_k": 0.859, "along_x_y_and_z_at_300_k_w_per_m_k": [0.865, 0.97, 0.743], "by_temperature_w_per_m_k": {"100 K": 0.365, "150 K": 0.549, "200 K": 0.687, "250 K": 0.787, "300 K": 0.859, "400 K": 0.952, "500 K": 1.0, "600 K": 1.04}, "notes_on_the_results": {"cautions": ["In this cell, halving or doubling the Gaussian changes the value at 100 K by 13%.", "Its response to a field was very uneven, or off by over 10% by the program's estimate, so it was run again without the field."]}}, "run_times": ["r²SCAN+rVV10 relaxation, perturbation theory with a field and Allen–Feldman sums in our DFT code (100 atoms): 570 s on 16 vCPUs (AMD EPYC).", "r²SCAN+rVV10 relaxation, perturbation theory and Allen–Feldman sums in our DFT code (100 atoms): 381 s on 16 vCPUs (AMD EPYC)."]}